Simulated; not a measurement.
{"formula": "CaYAu2Ga4", "space_group": "Amm2", "property": "surface energy and work function", "of": {"face": "(0 1 1)", "terminations": ["half a plane of Ca, with Y at 0.75 Å beneath it as cut", "half a plane of Ca, with Au at 0.45 Å beneath it as cut"]}, "method": {"name": "r²SCAN on a slab", "program": "dft", "known_error": "In our r²SCAN tests, work functions were 0.2 eV too low on average and up to 0.7 (37 faces of 16 crystals), and five elements' mean surface energies within 21% of measurement; compounds' are untested."}, "notes": ["The surface stress is rough: in our test on one face of a metal, it went from 0.8 to 1.9 N/m with the mesh and the thickness.", "The cut leaves half of one plane on each side, and a face that ends in a whole plane can have very different values.", "The cut breaks 13.4 Ca–Ga (3.04 to 3.40 Å), 10.7 Au–Ga (2.72 to 2.73 Å), 10.7 Y–Ga (3.03 to 3.41 Å), 6.7 Ca–Au (3.01 to 3.51 Å) and 5.4 Y–Au (3.01 to 3.10 Å) bonds per nm², for the two new faces together.", "The slab's two sides differ, so its energy and stress are their means, and any pair of numbers is in the order of the terminations.", "The slab is bare and stoichiometric. A learned potential (PET-OMat) chose its cut and starting positions, from which r²SCAN relaxed it, with its middle held. A reconstruction may have been missed, and no other thickness was tried.", "The values leave out spin–orbit coupling."], "structure": {"cell": {"a": 6.649, "b": 4.491, "c": 10.291}, "sites": [["Ca", "2a", 0, 0, 0], ["Y", "2b", 0.5, 0, 0.1822], ["Au", "2a", 0, 0, 0.2925], ["Au", "2b", 0.5, 0, 0.8894], ["Ga", "4c", 0.1972, 0, 0.7125], ["Ga", "4c", 0.3039, 0, 0.4674]], "relaxed_in": "r²SCAN", "starting_structure": "a calculated one from the Open Quantum Materials Database", "slab": {"atoms": 48, "thickness_A": 12.3, "surface_cell": {"a": 5.61, "b": 13.3, "gamma": 90.0}}}, "values": {"mean_surface_energy_J_per_m2": 1.22, "work_function_eV": [2.76, 3.6], "mean_tensile_surface_stress_averaged_over_directions_N_per_m": 1.4, "outer_atoms_move_out_from_slab_middle_A": [{"Ca": -0.04}, {"Ca": -0.12}]}, "ground_state": {"method": "r²SCAN", "program": "dft", "energy_above_hull_meV_per_atom": 11, "magnetic_order": "none"}, "notes_on_the_results": {"notes": ["Another cut of this face gives 1.15 J/m², as the mean of its two sides."]}, "run_times": {"this_property": ["The learned potential PET-OMat, first guess at the structure, which DFT may not use (8 atoms): 9 s on 4 vCPUs (AMD EPYC).", "The learned potential PET-OMat, screening and relaxations of candidate slabs, 3 runs (at most 112 atoms): from 40 s (1 face) to 3.1 min (13 faces) on 16 vCPUs (AMD EPYC), summing to 4.7 min.", "r²SCAN relaxation in a fixed cell, 6 runs (cell with vacuum): from 67 s (16 atoms, 81 k-points, 5 steps) to 2.5 min (32 atoms, 35 k-points, 6 steps) on 16 vCPUs, summing to 8.8 min.", "r²SCAN single point, 11 runs: from 27 s (8 atoms, 1,690 k-points) to 3.1 min (48 atoms, 50 k-points, cell with vacuum) on 16 vCPUs (Intel Xeon), summing to 15 min.", "Together these used 7.7 vCPU-hours.", "These runs were for 6 cuts of its faces together."]}}